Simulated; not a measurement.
{"series": "Ions by the loss of Me from SnMe₄₋ₙ(OH)ₙ, in the gas", "what_changes": "the number of Me ligands that OH replaces, n", "about": "These values are gathered from the members' own records, and the series may have further members that aren't given here. A pair of members is compared in the methods that have both. The methods disagree on it if two put it in opposite orders, each by more than any stated margin, and it's otherwise too close to tell if one is within that margin. Signs are counted likewise. A percentage is null where the mean size is within the margin. Agreement between methods doesn't show that they're right.", "quantities": [{"quantity": "the threshold at 0 K of dissociative attachment, with the electron on what is lost, in eV", "methods_and_checks": ["A threshold is the least energy that an electron has to bring for the parts at rest, with no barrier or resonance calculated, and a negative one means that the step gives out energy. Single points in PySCF, in a triple-zeta basis with diffuse functions (quadruple zeta for CCSD(T)), on ωB97X-D3(BJ) structures, with a shared spin–orbit shift and, unless the value is vertical, zero-point energy. A member may never have been made. Each ion has the lowest form that any start reached. Other isomers weren't searched for, and may lie lower. Thresholds of attachment aren't checked against measurements."], "members": [{"member": "e⁻ + SnMe4 → SnMe3 + CH3⁻", "ωB97M-V": 2.95, "PBE0-D3(BJ)": 2.97, "r²SCAN-D4": 2.83, "B2GP-PLYP-D3(BJ)": 2.98, "CCSD(T)": 2.96}, {"member": "e⁻ + SnMe3(OH) → SnMe2(OH) + CH3⁻", "ωB97M-V": 2.88, "PBE0-D3(BJ)": 2.9, "r²SCAN-D4": 2.75, "B2GP-PLYP-D3(BJ)": 2.91, "CCSD(T)": 2.91}, {"member": "e⁻ + SnMe2(OH)2 → SnMe(OH)2 + CH3⁻", "ωB97M-V": 2.85, "PBE0-D3(BJ)": 2.87, "r²SCAN-D4": 2.7, "B2GP-PLYP-D3(BJ)": 2.88, "CCSD(T)": 2.9}, {"member": "e⁻ + SnMe(OH)3 → Sn(OH)3 + CH3⁻", "ωB97M-V": 2.89, "PBE0-D3(BJ)": 2.9, "r²SCAN-D4": 2.73, "B2GP-PLYP-D3(BJ)": 2.93, "CCSD(T)": 2.94}], "agreement": {"margin": 0.05, "all methods": {"on_each_member's_sign": {"agree": 4, "disagree": 0}, "on_each_pair's_order": {"agree": 1, "disagree": 0, "too_close_to_tell": 5}}, "PBE0-D3(BJ) against ωB97M-V": {"on_each_member's_sign": {"agree": 4, "disagree": 0}, "on_each_pair's_order": {"agree": 3, "disagree": 0, "too_close_to_tell": 3}, "mean_difference": 0.0175, "mean_absolute_difference_as_percent_of_the_mean_size": 0.6, "mean_absolute_difference_in_changes_between_members_as_percent_of_their_mean_size": 9.7}, "r²SCAN-D4 against ωB97M-V": {"on_each_member's_sign": {"agree": 4, "disagree": 0}, "on_each_pair's_order": {"agree": 3, "disagree": 0, "too_close_to_tell": 3}, "mean_difference": -0.14, "mean_absolute_difference_as_percent_of_the_mean_size": 4.8, "mean_absolute_difference_in_changes_between_members_as_percent_of_their_mean_size": 45.2}, "B2GP-PLYP-D3(BJ) against ωB97M-V": {"on_each_member's_sign": {"agree": 4, "disagree": 0}, "on_each_pair's_order": {"agree": 2, "disagree": 0, "too_close_to_tell": 4}, "mean_difference": 0.0325, "mean_absolute_difference_as_percent_of_the_mean_size": 1.1, "mean_absolute_difference_in_changes_between_members_as_percent_of_their_mean_size": 9.7}, "CCSD(T) against ωB97M-V": {"on_each_member's_sign": {"agree": 4, "disagree": 0}, "on_each_pair's_order": {"agree": 1, "disagree": 0, "too_close_to_tell": 5}, "mean_difference": 0.035, "mean_absolute_difference_as_percent_of_the_mean_size": 1.2, "mean_absolute_difference_in_changes_between_members_as_percent_of_their_mean_size": 45.2}}}, {"quantity": "the threshold at 0 K of dissociative ionisation, in eV", "methods_and_checks": ["A threshold is the least energy that an electron has to bring for the parts at rest, with no barrier or resonance calculated, and a negative one means that the step gives out energy. Single points in PySCF, in a triple-zeta basis with diffuse functions (quadruple zeta for CCSD(T)), on ωB97X-D3(BJ) structures, with a shared spin–orbit shift and, unless the value is vertical, zero-point energy. A member may never have been made. Each ion has the lowest form that any start reached. Other isomers weren't searched for, and may lie lower. The check that follows covers only the members that are marked as within it. On 16 measured thresholds of dissociative ionisation (of halomethanes, three hydrides and three carbonyls), ωB97M-V is off by a mean of 0.25 eV (2.1%), which passes the limit of 3% that was set beforehand, as do its trends."], "members": [{"member": "e⁻ + SnMe4 → SnMe3⁺ + CH3 + 2 e⁻", "ωB97M-V": 9.3, "PBE0-D3(BJ)": 9.19, "r²SCAN-D4": 9.1, "B2GP-PLYP-D3(BJ)": 9.22, "CCSD(T)": 9.38}, {"member": "e⁻ + SnMe3(OH) → SnMe2(OH)⁺ + CH3 + 2 e⁻", "ωB97M-V": 9.55, "PBE0-D3(BJ)": 9.43, "r²SCAN-D4": 9.31, "B2GP-PLYP-D3(BJ)": 9.45, "CCSD(T)": 9.6}, {"member": "e⁻ + SnMe2(OH)2 → SnMe(OH)2⁺ + CH3 + 2 e⁻", "ωB97M-V": 10.12, "PBE0-D3(BJ)": 10.01, "r²SCAN-D4": 9.87, "B2GP-PLYP-D3(BJ)": 10.03, "CCSD(T)": 10.16}, {"member": "e⁻ + SnMe(OH)3 → Sn(OH)3⁺ + CH3 + 2 e⁻", "ωB97M-V": 11.01, "PBE0-D3(BJ)": 10.89, "r²SCAN-D4": 10.75, "B2GP-PLYP-D3(BJ)": 10.93, "CCSD(T)": 11.02}], "agreement": {"margin": 0.05, "all methods": {"on_each_member's_sign": {"agree": 4, "disagree": 0}, "on_each_pair's_order": {"agree": 6, "disagree": 0}}, "PBE0-D3(BJ) against ωB97M-V": {"on_each_member's_sign": {"agree": 4, "disagree": 0}, "on_each_pair's_order": {"agree": 6, "disagree": 0}, "mean_difference": -0.115, "mean_absolute_difference_as_percent_of_the_mean_size": 1.2, "mean_absolute_difference_in_changes_between_members_as_percent_of_their_mean_size": 0.7}, "r²SCAN-D4 against ωB97M-V": {"on_each_member's_sign": {"agree": 4, "disagree": 0}, "on_each_pair's_order": {"agree": 6, "disagree": 0}, "mean_difference": -0.238, "mean_absolute_difference_as_percent_of_the_mean_size": 2.4, "mean_absolute_difference_in_changes_between_members_as_percent_of_their_mean_size": 3.3}, "B2GP-PLYP-D3(BJ) against ωB97M-V": {"on_each_member's_sign": {"agree": 4, "disagree": 0}, "on_each_pair's_order": {"agree": 6, "disagree": 0}, "mean_difference": -0.0875, "mean_absolute_difference_as_percent_of_the_mean_size": 0.9, "mean_absolute_difference_in_changes_between_members_as_percent_of_their_mean_size": 1.2}, "CCSD(T) against ωB97M-V": {"on_each_member's_sign": {"agree": 4, "disagree": 0}, "on_each_pair's_order": {"agree": 6, "disagree": 0}, "mean_difference": 0.045, "mean_absolute_difference_as_percent_of_the_mean_size": 0.5, "mean_absolute_difference_in_changes_between_members_as_percent_of_their_mean_size": 3.9}}}, {"quantity": "the threshold at 0 K of dissociative attachment, with the electron on what remains, in eV", "methods_and_checks": ["A threshold is the least energy that an electron has to bring for the parts at rest, with no barrier or resonance calculated, and a negative one means that the step gives out energy. Single points in PySCF, in a triple-zeta basis with diffuse functions (quadruple zeta for CCSD(T)), on ωB97X-D3(BJ) structures, with a shared spin–orbit shift and, unless the value is vertical, zero-point energy. A member may never have been made. Each ion has the lowest form that any start reached. Other isomers weren't searched for, and may lie lower. Thresholds of attachment aren't checked against measurements."], "members": [{"member": "e⁻ + SnMe4 → SnMe3⁻ + CH3", "ωB97M-V": 1.44, "PBE0-D3(BJ)": 1.42, "r²SCAN-D4": 1.19, "B2GP-PLYP-D3(BJ)": 1.37, "CCSD(T)": 1.39}, {"member": "e⁻ + SnMe3(OH) → SnMe2(OH)⁻ + CH3", "ωB97M-V": 1.06, "PBE0-D3(BJ)": 1.07, "r²SCAN-D4": 0.84, "B2GP-PLYP-D3(BJ)": 1.0, "CCSD(T)": 1.04}, {"member": "e⁻ + SnMe2(OH)2 → SnMe(OH)2⁻ + CH3", "ωB97M-V": 0.62, "PBE0-D3(BJ)": 0.63, "r²SCAN-D4": 0.42, "B2GP-PLYP-D3(BJ)": 0.55, "CCSD(T)": 0.61}, {"member": "e⁻ + SnMe(OH)3 → Sn(OH)3⁻ + CH3", "ωB97M-V": -0.06, "PBE0-D3(BJ)": -0.04, "r²SCAN-D4": -0.24, "B2GP-PLYP-D3(BJ)": -0.14, "CCSD(T)": -0.06}], "agreement": {"margin": 0.05, "all methods": {"on_each_member's_sign": {"agree": 3, "disagree": 0, "too_close_to_tell": 1}, "on_each_pair's_order": {"agree": 6, "disagree": 0}}, "PBE0-D3(BJ) against ωB97M-V": {"on_each_member's_sign": {"agree": 3, "disagree": 0, "too_close_to_tell": 1}, "on_each_pair's_order": {"agree": 6, "disagree": 0}, "mean_difference": 0.005, "mean_absolute_difference_as_percent_of_the_mean_size": 1.9, "mean_absolute_difference_in_changes_between_members_as_percent_of_their_mean_size": 2.4}, "r²SCAN-D4 against ωB97M-V": {"on_each_member's_sign": {"agree": 4, "disagree": 0}, "on_each_pair's_order": {"agree": 6, "disagree": 0}, "mean_difference": -0.213, "mean_absolute_difference_as_percent_of_the_mean_size": 26.7, "mean_absolute_difference_in_changes_between_members_as_percent_of_their_mean_size": 4.7}, "B2GP-PLYP-D3(BJ) against ωB97M-V": {"on_each_member's_sign": {"agree": 4, "disagree": 0}, "on_each_pair's_order": {"agree": 6, "disagree": 0}, "mean_difference": -0.07, "mean_absolute_difference_as_percent_of_the_mean_size": 8.8, "mean_absolute_difference_in_changes_between_members_as_percent_of_their_mean_size": 1.2}, "CCSD(T) against ωB97M-V": {"on_each_member's_sign": {"agree": 4, "disagree": 0}, "on_each_pair's_order": {"agree": 6, "disagree": 0}, "mean_difference": -0.02, "mean_absolute_difference_as_percent_of_the_mean_size": 2.5, "mean_absolute_difference_in_changes_between_members_as_percent_of_their_mean_size": 3.2}}}]}